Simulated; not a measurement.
{"formula": "C7H7IN2O3", "space_group": "P-1", "property": "band gap", "method": {"name": "HSE06, without phonons or spin–orbit coupling, but for the values that name the coupling", "program": "dft", "known_error": ""}, "notes": ["The change that spin–orbit coupling makes to the gap is from HSE06 made self-consistent with it.", "Coordinates of k are in the reciprocal axes of the conventional cell."], "values": {"band_gap_eV": 2.35, "gap_type": "indirect, but nearly direct", "valence_top_at": "zone-boundary point k = (0, 0.5, 0)", "conduction_bottom_at": "Γ", "least_direct_gap_eV": 2.38, "least_direct_gap_at": "zone-boundary point k = (0, 0.5, 0)", "band_gap_with_spin_orbit_eV": 2.35, "least_direct_gap_with_spin_orbit_eV": 2.37}, "structure": {"cell": {"a": 8.061, "b": 7.979, "c": 8.198, "alpha": 111.59, "beta": 114.09, "gamma": 94.13}, "sites": [["C", "2i", 0.0151, 0.4958, 0.2709], ["C", "2i", 0.0446, 0.3413, 0.7029], ["C", "2i", 0.0757, 0.6657, 0.9104], ["C", "2i", 0.1965, 0.3388, 0.8601], ["C", "2i", 0.225, 0.6602, 0.0668], ["C", "2i", 0.2768, 0.9761, 0.2845], ["C", "2i", 0.2914, 0.4957, 0.0466], ["H", "2i", 0.0285, 0.7797, 0.4392], ["H", "2i", 0.024, 0.7887, 0.9242], ["H", "2i", 0.131, 0.9642, 0.2573], ["H", "2i", 0.3009, 0.0304, 0.1893], ["H", "2i", 0.3711, 0.0686, 0.4395], ["H", "2i", 0.4958, 0.3912, 0.201], ["H", "2i", 0.5036, 0.6169, 0.3323], ["O", "2i", 0.2225, 0.347, 0.411], ["O", "2i", 0.2652, 0.643, 0.5857], ["O", "2i", 0.3208, 0.8004, 0.2521], ["N", "2i", 0.1757, 0.4952, 0.431], ["N", "2i", 0.4361, 0.4988, 0.2046], ["I", "2i", 0.2837, 0.0917, 0.8221]], "relaxed_in": "r²SCAN+rVV10", "starting_structure": "a measured one from the Crystallography Open Database"}, "ground_state": {"method": "r²SCAN+rVV10", "program": "dft", "energy_above_hull_meV_per_atom": 412, "band_gap_eV": 1.71, "band_gap_with_spin_orbit_eV": 1.71, "magnetic_order": "none"}, "run_times": {"this_property": ["HSE06 single point with band energies (40 atoms, 3×3×3 k-mesh, bands at 7 k-points): 15 s on 32 vCPUs (AMD EPYC).", "HSE06 single point (40 atoms, 8 k-points): 11 s on 16 vCPUs (AMD EPYC).", "HSE06+SOC single point (40 atoms, 8 k-points): 61 s on 16 vCPUs (AMD EPYC).", "Together these used 27 vCPU-minutes."]}}